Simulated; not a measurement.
{"formula": "Ca2RhPd3Ga4", "space_group": "P-4m2", "property": "optical response and colour of a metal", "method": {"name": "r²SCAN", "program": "dft", "known_error": "In our tests on 21 metals, its reflectance near 633 nm missed the measured one by 4 percentage points in the median, but by 19 to 28 in copper, TiN and AuAl₂, and in an earlier test by 38 in VN."}, "notes": ["The spectrum is that of independent particles, without local fields or spin–orbit coupling. The free electrons' damping isn't calculated, but taken as 0.1 eV. The transitions between bands are smeared by 0.1 eV, and their lifetimes, which would smooth peaks and dips, are left out.", "A reflectance is a flat surface's at normal incidence, and the colour is that of its mirror reflection in daylight. They and ε are means over polarisations. The film is free-standing and has that mean ε, and the sunlight is AM1.5G. The sphere is far smaller than the wavelength, and a value for a range is a mean over photon energy.", "The lowest plasmon is taken as the first energy at which ε₁ rises through zero with an ε₂ under 2, or under 5 if that zero is sharp. The strongest peak of energy loss can lie far higher. Over 8 eV ε₁ often grazes zero, so the plasmon can be many eV wide, and another zero could have counted. Its energy hasn't been tested against measurement."], "values": {"unscreened_plasma_energy_of_free_electrons_eV": 4.61, "least_unscreened_plasma_energy_over_polarisations_eV": 4.18, "polarisation_of_plasmon_and_onset": "across c", "lowest_plasmon_eV": 12.79, "interband_onset_eV": null, "reflectance_percent": {"450 nm": 58, "550 nm": 68, "633 nm": 68, "650 nm": 69}, "permittivity_at_633_nm": {"ε1": -12, "ε2": 14}, "interband_ε2": {"0.5 eV": 97, "0.75 eV": 70, "1 eV": 37, "1.25 eV": 31, "1.5 eV": 22, "2 eV": 14, "3 eV": 5.9, "5 eV": 5.3}, "plasmonic_quality_−ε1/ε2_at_633_nm": 0.8, "colour_CIELAB": {"L*": 86, "a*": -3, "b*": 8, "C*": 8}, "sunlight_absorbed_by_an_opaque_piece_percent": 30, "daylight_through_a_10_nm_film_percent": 32, "width_of_hyperbolic_range_eV": 0.0, "absorption_of_a_small_sphere_in_water_um2_per_um3": {"400 to 700 nm": 28, "700 to 1350 nm": 4.1}, "mean_interband_ε2_from_800_to_2500_nm": 48}, "structure": {"cell": {"a": 4.232, "c": 10.353}, "sites": [["Ca", "2g", 0, 0.5, 0.2451], ["Rh", "1a", 0, 0, 0], ["Pd", "1b", 0.5, 0.5, 0], ["Pd", "2g", 0, 0.5, 0.6353], ["Ga", "1c", 0.5, 0.5, 0.5], ["Ga", "1d", 0, 0, 0.5], ["Ga", "2g", 0, 0.5, 0.8752]], "relaxed_in": "r²SCAN", "starting_structure": "a calculated one from the Alexandria database"}, "ground_state": {"method": "r²SCAN", "program": "dft", "energy_above_hull_meV_per_atom": 7, "magnetic_order": "none"}, "notes_on_the_results": {"notes": ["The free electrons' plasma energy is 4.61 eV (4.8 across c and 4.2 along c). The plasmon is given for light polarised across c, where the crystal conducts best. That polarisation's ε₁ first rises through zero at 5.33 eV, but with an ε₂ of 3.8 that is too damped to count as a plasmon. With such a loss a zero counts only if its width is under a fifth of its energy, and this one's width is 2.29 eV. The lowest zero that is sharp, or has little loss, is the plasmon at 12.79 eV.", "Up to 8 eV, the mean ε₂ of the transitions between bands has a local peak of 5.7 at 4.8 eV. For light polarised across c, the ε₂ of the transitions between bands is already over 1 at 0.3 eV, the lowest energy that is looked at, so no onset is given. A clear window, in which it stays under 1 just above the plasmon, is looked for only where the plasmon lies under 5 eV.", "At 633 nm, depending on the polarisation, it reflects 66% across c and 72% along c, a contrast of 6 points.", "Between 0.5 and 5 eV, a small sphere of it in water absorbs with its most prominent peak at 4.00 eV, where its cross-section for each volume is 74 μm² per μm³ and ε is −1.6 + 4.3i for the polarisation that absorbs most. The sphere's plasmon needs ε₁ near −3.5 and a small ε₂.", "From 5.34 eV to 6.89 eV, ε₁ is negative for one polarisation and positive for another, and that is the widest of several such stretches. But to count as hyperbolic it has to be larger in size than ε₂ in both, and no such range is 0.05 eV wide. Within that stretch it comes nearest at 5.76 eV, where ε is 0.68 + 4.1i across c and −1.9 + 4.7i along c."]}, "run_times": {"this_property": ["r²SCAN single point with independent-particle optics (10 atoms, 300 k-points, 75-point k-mesh for the optics, 160 bands, k·p interpolation between the k-points): 84 s on 4 vCPUs (AMD EPYC)."]}}